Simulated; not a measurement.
{"formula": "La8Bi3Te4Se", "space_group": "R-3m", "property": "relaxed structure and formation energy", "method": {"name": "r²SCAN+rVV10", "program": "dft"}, "notes": ["A learned potential took the relaxation's first steps, and DFT finished it. No distortion of lower symmetry was looked for, except any that an order of spins or orbitals brings, so the crystal may be unstable against one.", "The values with spin–orbit coupling rest on a further run, with no atom moved. All the others leave it out.", "The hull is built from a list of measured and predicted phases of these elements, in the same method. Most of those were relaxed by a learned potential and then loosely by DFT, which in a few left the potential's cell as it was.", "Without spin–orbit coupling, which lowers free atoms of Tl, Pb, Bi and Po, the cohesive energy is too high.", "The states at the Fermi level are averaged over about 0.1 eV.", "A label such as La1 counts that element's sites, in the structure's order.", "Our list of phases has no other structure of this formula, so none was compared."], "structure": {"cell": {"a": 9.17, "c": 22.437}, "sites": [["La", "6c", 0, 0, 0.25], ["La", "18h", 0.1616, 0.8384, 0.5807], ["Bi", "9d", 0.5, 0, 0.5], ["Te", "3a", 0, 0, 0], ["Te", "9e", 0.5, 0, 0], ["Se", "3b", 0, 0, 0.5]], "relaxed_in": "r²SCAN+rVV10", "before_relaxation": {"source": "a calculated one from the Alexandria database", "space_group": "R-3m", "cell": {"a": 9.206, "c": 22.508}, "sites": [["La", "6c", 0, 0, 0.2505], ["La", "18h", 0.161, 0.839, 0.5809], ["Bi", "9d", 0.5, 0, 0.5], ["Te", "3a", 0, 0, 0], ["Te", "9e", 0.5, 0, 0], ["Se", "3b", 0, 0, 0.5]]}}, "values": {"formation_energy_eV_per_atom": -1.696, "energy_above_hull_meV_per_atom": 17, "cohesive_energy_eV_per_atom": 5.08, "band_gap_eV": 0.0, "states_at_fermi_level_per_eV_per_atom": 0.45, "unenhanced_sommerfeld_coefficient_mJ_per_K2_per_mol_of_atoms": 1.05, "density_g_per_cm3": 7.1, "volume_Å3_per_atom": 34.04, "magnetic_order": "none", "formation_energy_with_spin_orbit_eV_per_atom": -1.687, "band_gap_with_spin_orbit_eV": 0.0, "states_at_fermi_level_with_spin_orbit_per_eV_per_atom": 0.45, "dimensions_of_bonding": 3, "is_polar": false, "nearest_neighbours_Å": {"La–Se": 3.14, "La–Bi": 3.24, "La–Te": 3.24}, "neighbours": {"La1": "3 Bi at 3.24 Å and 3 Te at 3.24 Å", "La2": "1 Se at 3.14 Å, 2 Bi at 3.24 Å and 3 Te (2 at 3.24 and 1 at 3.34 Å) [LaSeTe₃, with angles of 88, 90, 92 and 180°]", "Bi": "6 La at 3.24 Å [octahedron, angles 86 to 94°]", "Te1": "6 La at 3.34 Å [TeLa₆ octahedron]", "Te2": "6 La at 3.24 Å [TeLa₆ octahedron, angles 86 to 94°]", "Se": "6 La at 3.14 Å [SeLa₆ octahedron]"}, "lowest_mixture_of_other_formulas": [{"formula": "La2BiTe", "space_group": "I4_1/amd", "share_of_atoms": 0.75, "formation_energy_eV_per_atom": -1.598, "structure_is_from": "Alexandria"}, {"formula": "LaSe", "space_group": "Fm-3m", "share_of_atoms": 0.125, "formation_energy_eV_per_atom": -2.274, "structure_is_from": "the Materials Project"}, {"formula": "LaTe", "space_group": "Fm-3m", "share_of_atoms": 0.125, "formation_energy_eV_per_atom": -1.842, "structure_is_from": "the Materials Project"}], "energy_above_that_mixture_meV_per_atom": 17}, "notes_on_the_results": {"notes": ["Through its 3 Te, La1 shares edges with 3 La, and corners with 9 La (La–Te–La 90 to 180°). Through its 3 Te and 1 Se, La2 shares edges with 5 La, and corners with 10 La (La–Se/Te–La 90 to 180°). That count leaves out Bi.", "The formation energy is relative to double hcp La, rhombohedral Bi, trigonal Te and trigonal Se.", "No lower state came from starting with parallel or opposed spins."], "on_the_method": {"known_error": "On compounds with a large volume per atom in our tests, it missed measured formation enthalpies by 0.06 eV per atom and volumes by 1.7% on average. Its competing phases and elements may have used any of our builds. Put on one zero, their energies agreed within 0.13 meV per atom in nine of ten, but about one magnetic run in fifty ended in another state."}}, "run_times": {"relaxation_and_ground_state": ["The learned potential PET-MAD, first guess at the structure, which DFT may not use (16 atoms): 13 s on 4 vCPUs (AMD EPYC).", "r²SCAN+rVV10 single point, 2 runs (16 atoms): 21 s (4×4×4 k-mesh, light settings) and 53 s (16 k-points, spin-polarised) on 4 vCPUs (Intel Xeon).", "r²SCAN+rVV10 single point, 9 runs: from 7 s (16 atoms, 4×4×4 k-mesh, spin-polarised, light settings) to 17 s (32 atoms, 32 k-points, spin-polarised, light settings) on 16 vCPUs (AMD EPYC), summing to 1.8 min.", "r²SCAN+rVV10 relaxation (16 atoms, 4×4×4 k-mesh, 4 steps): 11 s on 16 vCPUs (AMD EPYC).", "r²SCAN+rVV10 single point with band energies (16 atoms, 108 k-points, bands at 60 k-points): 24 s on 16 vCPUs (AMD EPYC).", "r²SCAN+rVV10 single point with density of states (16 atoms, 50 k-points, 400-point k-mesh for the density of states): 18 s on 16 vCPUs (AMD EPYC).", "r²SCAN+rVV10+SOC single point with density of states (16 atoms, 50 k-points, 400-point k-mesh for the density of states): 51 s on 16 vCPUs (AMD EPYC).", "Together these used 63 vCPU-minutes."]}}